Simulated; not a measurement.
{"formula": "Hg3HfTe2F6", "space_group": "P-3m1", "property": "spin–orbit splittings at the band edges", "method": {"name": "r²SCAN with spin–orbit coupling", "program": "dft", "known_error": "In our tests on 11 semiconductors with no atom heavier than tellurium, r²SCAN's split-off energies were typically 5% under the measured ones (in Carrier and Wei, arXiv:cond-mat/0403409), while its gaps are usually too narrow, and its spin splittings have had only one test against measurement (Sakano et al., arXiv:1205.3005)."}, "notes": ["The bands, and so the gap, were made self-consistent with spin–orbit coupling, with no atom moved.", "The crystal has an inversion, which with time reversal keeps every level twofold, so no band's spins are split.", "Coordinates of k are in the reciprocal axes of the conventional cell.", "The remaining notes are on the crystal's structure and ground state.", "The gap of a halide in r²SCAN+rVV10 is typically 25 to 35% too narrow, by our tests."], "caution": "The crystal's structure or ground state is in some doubt; see the notes after the results.", "values": {"r²SCAN_gap_without_the_coupling_eV": 2.82, "r²SCAN_gap_with_the_coupling_eV": 2.74, "valence_top_at": "K", "conduction_bottom_at": "near k = (0, 0, 0.06)", "valence_spin_splitting_meV": 0, "valence_spin_splitting_coefficient_α_eV_Å": 0, "conduction_spin_splitting_meV": 0, "conduction_spin_splitting_coefficient_α_eV_Å": 0}, "structure": {"cell": {"a": 7.949, "c": 4.666}, "sites": [["Hg", "3e", 0.5, 0, 0], ["Hf", "1b", 0, 0, 0.5], ["Te", "2d", "1/3", "2/3", 0.2883], ["F", "6i", 0.121, 0.879, 0.2619]], "relaxed_in": "r²SCAN+rVV10", "starting_structure": "a calculated one, made by putting other elements into a structure from the Materials Project or the Crystallography Open Database and relaxing it with the learned potential PET-OMat"}, "ground_state": {"method": "r²SCAN+rVV10", "program": "dft", "energy_above_hull_meV_per_atom": 30, "magnetic_order": "none"}, "notes_on_the_results": {"notes": ["Without the coupling, the valence edge at M has three levels within 227 meV. With it, the second pair of levels there lies 13 meV lower than the first, and the third 421 meV lower. The closest fit to one threefold level has a split-off energy of 387 meV. That doesn't count as a value, since the fit misses one of the levels by 70 meV.", "Without the coupling, the conduction edge isn't a threefold level that lies clear of the other bands, so it gets no split-off energy.", "The remaining notes are on the crystal's structure and ground state.", "The crystal's relaxation moved far from the starting structure."]}, "run_times": {"this_property": ["r²SCAN single point, 2 runs (12 atoms): 9 s (36 k-points) and 15 s (180 k-points) on 4 vCPUs (Intel Xeon).", "r²SCAN single point with band energies, 3 runs (12 atoms, 36 k-points): from 10 s (bands at 6 k-points) to 22 s (bands at 54 k-points) on 4 vCPUs (Intel Xeon), summing to 53 s.", "r²SCAN+SOC single point with band energies (12 atoms, 36 k-points, with a search for the band edges over many further k-points): 9 s on 16 vCPUs (AMD EPYC).", "Together these used 7.5 vCPU-minutes."]}}